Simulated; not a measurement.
{"formula": "BaRu4P12", "space_group": "Im-3", "property": "phonon-limited electrical resistivity", "method": {"name": "Harmonic phonons and their coupling to the electrons by linear response in r²SCAN, without spin–orbit coupling, and then the Boltzmann equation, whose result our own script scales to the converged plasma energy", "program": "dft", "known_error": "In our tests it gave 0.35 to 1.6 times the measured resistivities of 37 compounds, and typically 0.85 times."}, "notes": ["The mesh of phonons stands for a supercell 14 Å wide. The electrons' smearing of 0.4 eV, with which the phonons were calculated, can hide a weak charge-density wave. For the sums over the Fermi surface, the phonons and their coupling were interpolated onto a much denser mesh.", "The wire is a square one along an edge of the cubic cell, whose walls scatter every electron diffusely. Wires in other directions may differ: in our two tests on cubic metals, they gave up to 7% more in NiAl, and about twice as much in ReO₃.", "In our tests on 20 superconductors, λ in r²SCAN was typically 1.5 times the value inferred from experiment."], "caution": "Some of these results are doubtful; see the notes after them.", "values": {"resistivity_300K_microohm_cm": 87, "resistivity_rise_300K_percent_per_K": 0.41, "resistivity_77K_microohm_cm": 7.8, "resistivity_of_8nm_wire_along_best_of_three_axes_300K_microohm_cm": 160, "current_weighted_mean_free_path_300K_nm": 8.9, "drude_lifetime_300K_fs": 18, "electronic_thermal_conductivity_by_wiedemann_franz_300K_W_per_m_K": 8.4, "plasma_energy_eV": 1.7, "root_mean_square_fermi_speed_1e6_m_per_s": 0.31, "states_of_both_spins_at_fermi_level_per_eV_per_atom": 0.19, "electron_phonon_coupling_lambda": 0.23, "transport_electron_phonon_coupling": 0.25, "phonon_energy_below_which_half_of_the_transport_coupling_lies_meV": 32, "phonon_energy_below_which_half_of_the_resistivity_at_77K_lies_meV": 18}, "structure": {"cell": {"a": 8.126}, "sites": [["Ba", "2a", 0, 0, 0], ["Ru", "8c", 0.25, 0.25, 0.25], ["P", "24g", 0, 0.1446, 0.3609]], "relaxed_in": "r²SCAN", "starting_structure": "a guess, made by putting other elements into another crystal's structure, and relaxing or resizing it with learned potentials"}, "ground_state": {"method": "r²SCAN", "program": "dft", "energy_above_hull_meV_per_atom": 32, "magnetic_order": "none"}, "notes_on_the_results": {"notes": ["The density of states is averaged over much less than 0.1 eV, and a mean over that range differs from it.", "In μΩ cm, the resistivity is 1207 times the transport coupling, λ_tr, over the square of the plasma energy in eV, times 0.88 for how fully 300 K excites the phonons, and times 1.01 for the rest: the current favours the states that scatter least, and the bands change within kT of the Fermi level. The rise with temperature and the value at 77 K are by Ziman's formula, which at 77 K lay 10 to 80% above the full Boltzmann equation in our tests.", "The mean free path isn't scaled to the converged plasma energy, and its convergence with the mesh for the Fermi surface wasn't checked. With an eighth of the points on the mesh for the Fermi surface, the resistivity comes out within 1%, and the wire's differs by under 1%. The density of states on the mesh for the Fermi surface is 9% below the converged one, so λ is probably about as much too low. The figure that is given for the states at the Fermi level is the converged one, and not the mesh's. There were 2 runs, in which the phonons' mesh, the k-points and the Fermi surface's mesh stood for supercells of the following widths. At 14, 28 and 84 Å, the Fermi surface wasn't well resolved, and λ was 0.23. The run at 14, 28 and 113 Å gave this result. The phonons' own mesh wasn't refined."]}, "run_times": {"this_property": ["r²SCAN single point, 2 runs (17 atoms): 5 s (32 k-points) and 15 s (7×7×7 k-mesh) on 4 vCPUs (Intel Xeon).", "r²SCAN relaxation (17 atoms, 6×6×6 k-mesh, 2 steps): 8 s on 16 vCPUs (Intel Xeon).", "r²SCAN DFPT electron–phonon coupling with its ground state, Boltzmann resistivity and Eliashberg equations, 2 runs (17 atoms, 4×4×4 k-mesh, 2×2×2 q-mesh): 17 min (16×16×16 fine k- and q-mesh) and 17 min (12×12×12 fine k- and q-mesh) on 60 vCPUs (Intel Xeon).", "Together these used 33 vCPU-hours."]}}